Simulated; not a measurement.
{"formula": "Rb2Yb2BiP", "space_group": "P4mm", "property": "band gap", "method": {"name": "HSE06, without phonons or spin–orbit coupling, but for the values that name the coupling", "program": "dft", "known_error": "In our tests on two compounds of divalent ytterbium, HSE06's gap without spin–orbit coupling was 0.3 and 0.85 eV narrower than the measured one."}, "notes": ["The change that spin–orbit coupling makes to the gap is from HSE06 made self-consistent with it.", "HSE06 puts ytterbium's filled 4f levels too high, so a gap that starts from them is too narrow, and far too narrow with the coupling.", "The remaining notes are on the crystal's structure and ground state.", "r²SCAN binds trivalent Yb too weakly, by about 0.6 eV for each Yb atom beyond its usual error, and divalent YbCl₂ by 0.4, in our tests against measurement.", "r²SCAN puts ytterbium's filled 4f states too high, so the real gap may be much wider than r²SCAN's."], "structure": {"cell": {"a": 5.118, "c": 8.317}, "sites": [["Rb", "1a", 0, 0, 0], ["Rb", "1b", 0.5, 0.5, 0.2588], ["Yb", "2c", 0.5, 0, 0.6557], ["Bi", "1a", 0, 0, 0.4319], ["P", "1b", 0.5, 0.5, 0.8097]], "relaxed_in": "r²SCAN+rVV10", "starting_structure": "a calculated one from the Open Quantum Materials Database"}, "values": {"band_gap_eV": 1.3, "gap_type": "indirect", "valence_top_at": "M", "conduction_bottom_at": "Γ", "least_direct_gap_eV": 1.36, "least_direct_gap_at": "Γ", "band_gap_with_spin_orbit_eV": 0.86, "least_direct_gap_with_spin_orbit_eV": 0.89}, "ground_state": {"method": "r²SCAN+rVV10", "program": "dft", "energy_above_hull_meV_per_atom": 122, "band_gap_eV": 0.22, "band_gap_with_spin_orbit_eV": 0.0, "magnetic_order": "none"}, "notes_on_the_results": {"notes": ["The remaining notes are on the crystal's structure and ground state.", "Spin–orbit coupling takes the ground state's density of states at the Fermi level from 0.00 to 10.08 per eV per atom."]}, "run_times": {"this_property": ["HSE06 single point with band energies (6 atoms, 64 k-points, bands at 2 k-points): 70 s on 16 vCPUs (Intel Xeon).", "HSE06+SOC single point with band energies, 2 runs (6 atoms, 64 k-points): 6.8 min (bands at 3 k-points) and 7.3 min (bands at 1 k-point) on 16 vCPUs.", "Together these used 4.1 vCPU-hours."]}}